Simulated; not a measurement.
{"formula": "CaGa2P2", "space_group": "P6_3/mmc", "property": "point defect", "of": {"defect": "As on P's site"}, "method": {"name": "r²SCAN supercell at one k-point, searched from several starting structures in PBEsol, corrected for its size, and set against HSE06's band edges", "program": "VASP 6.6.1, with our DFT code for the band edges and the permittivity, and pydefect 0.10.1 for the correction", "known_error": "This sort of defect wasn't checked systematically, but donors' levels deeper than 0.1 eV were 0.4 eV from measured ones on average, and anion vacancies' 0.6 eV; formation energies were 0.5 eV off for Schottky and Frenkel pairs, nearly all in halides, and a like calculation of neutral oxygen vacancies was 0.8 eV off."}, "notes": ["Charges from +2 to −2 were calculated, in a supercell of 70 atoms whose images lie 10.2 Å apart. There, at one mean-value k-point, away from Γ, VASP relaxed 15 defect structures with PBEsol, and then, with r²SCAN, the best at each charge that the defect held. A relaxation stops, often at its first step in the second functional, once it is predicted to gain under 4 meV more in the first or 8 meV in the second, and that gain is counted. One that runs out of steps may have up to 50 meV left. The size correction (after Kumagai and Oba) uses a static permittivity of 15.1 to 18.1 by axis.", "An electron that might trap itself beside it wasn't sought. Only the nearest neighbours are listed, so longer bonds may be left out."], "caution": "The crystal's structure or ground state is in some doubt; see the notes after the results.", "values": {"host_band_gap_eV": 0.76, "stable_charges": [0], "transition_levels": [], "formation_energy_with_fermi_level_at_valence_band_top_eV": {"0": 0.04}, "formation_energy_with_fermi_level_in_mid_gap_eV": 0.04, "growth_for_these_energies": {"favours_the_defect": "most", "chemical_potentials_from_elements_at_0_K_eV": {"As": -0.92, "P": -1.02}, "in_equilibrium_with": ["solid CaGa₂As₂ from the Materials Project"]}}, "structure": {"cell": {"a": 3.84, "c": 16.398}, "sites": [["Ca", "2a", 0, 0, 0], ["Ga", "4f", "1/3", "2/3", 0.1754], ["P", "4f", "1/3", "2/3", 0.6155]], "relaxed_in": "r²SCAN", "starting_structure": "a calculated one from the Materials Project"}, "ground_state": {"method": "r²SCAN", "program": "our DFT code", "energy_above_hull_meV_per_atom": 0, "magnetic_order": "none"}, "notes_on_the_results": {"notes": ["Aligned by the mean electrostatic potential, HSE06's valence-band top lies 0.16 eV below r²SCAN's, and its conduction-band bottom 0.15 eV above r²SCAN's, whose gap is 0.45 eV with the supercell's settings. Unless it is said below, a deep level stays put while those edges move, so its depth changes by that edge's shift.", "The defect is neutral at every Fermi level, with no level in the gap.", "At a charge of 0, it has 3 Ga at 2.49 Å and 3 Ca at 2.95 Å, where P had 3 Ga at 2.43 Å and 3 Ca at 2.92 Å.", "The remaining notes are on the crystal's structure and ground state.", "In r²SCAN, a gap as narrow as this crystal's is often half the real one, or less."]}, "run_times": {"this_property": ["Our DFT code, r²SCAN single point (10 atoms, 72 k-points): 7 s on 4 vCPUs (Intel Xeon Platinum 8488C).", "Our DFT code, HSE06 single point with band energies (10 atoms, 98 k-points, bands at 1 k-point): 38 s on 16 vCPUs (Intel Xeon).", "Our DFT code, r²SCAN single point with band energies (10 atoms, 128 k-points, bands at 4 k-points): 11 s on 4 vCPUs (Intel Xeon Platinum 8259CL).", "Our DFT code, r²SCAN DFPT Γ-point phonons, permittivity and Born charges with their ground state (10 atoms, 128 k-points, 784-point k-mesh for the density and further k-points of its own for the field's response): 45 s on 16 vCPUs (AMD EPYC).", "pydefect, finite-size charge corrections, 12 runs: 2 to 3 s each on 4 vCPUs (AMD EPYC), summing to 28 s.", "Its runs, timed or not, include those on the perfect crystal, and any on an element, but not those behind its hull of competing phases."]}}